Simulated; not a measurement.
{"formula": "CaMgP2Se6", "space_group": "R3", "property": "Seebeck coefficient against doping and temperature", "of": {"carriers": "electrons"}, "method": {"name": "Boltzmann equation at a constant relaxation time, on HSE06's bands with spin–orbit coupling, as our own script fitted them to its levels and r²SCAN's", "program": "The DFT code and BoltzTraP2 26.3.1", "known_error": "In our only tests with gaps over 1 eV in r²SCAN, on three oxides and TiCoSb, whose gaps reach 2.2 eV, it fell short of all 14 measured coefficients, typically by a third."}, "notes": ["BoltzTraP2 interpolated the bands from 267 k-points that symmetry leaves distinct, and misses further points near the edges by about 1 meV.", "Each mass is that of one parabolic band with as many electrons and the same conductivity or Seebeck coefficient.", "While one sign of carrier conducts, the coefficient depends on how the relaxation time changes with energy, and not on its length. The second set of values has scattering in proportion to the density of states, which in doped crystals missed measurements by more, nearly always falling short, and sometimes had the wrong sign.", "The highest power factor is sought among the dopings of 10¹⁷ to 10²¹ per cm³ that give the coefficient the carriers' own sign, and leave the Fermi level within 0.5 eV of the gap.", "Doping only moves the Fermi level in the static crystal's bands, which is crude at 10²¹ per cm³. Phonon drag and polarons are left out, and whether the crystal can be so doped or so heated isn't calculated.", "The remaining notes are on the crystal's structure and ground state.", "The gap in r²SCAN+rVV10 is typically 20 to 30% too narrow, by our tests."], "caution": "Some of these results are doubtful; see the notes after them.", "values": {"net_doping_per_cm3": [1e+18, 1e+19, 1e+20, 1e+21], "seebeck_coefficient_microvolt_per_K": {"300 K": [-590, -392, -198, -39], "600 K": [-655, -457, -259, -74], "900 K": [-690, -491, -293, -101]}, "seebeck_coefficient_with_scattering_by_density_of_states_microvolt_per_K": {"300 K": [-563, -366, -181, -31], "600 K": [-639, -440, -244, -58], "900 K": [-672, -473, -275, -77]}, "seebeck_coefficient_by_axis_microvolt_per_K": {"a": {"300 K": [-590, -392, -198, -39], "600 K": [-655, -457, -259, -74], "900 K": [-690, -491, -293, -100]}, "c": {"300 K": [-579, -381, -190, -40], "600 K": [-654, -456, -260, -98], "900 K": [-722, -524, -330, -180]}}, "conductivity_over_relaxation_time_1e18_per_ohm_m_s": {"300 K": [0.041, 0.41, 4.1, 36], "600 K": [0.039, 0.39, 3.9, 35], "900 K": [0.037, 0.37, 3.6, 32]}, "conductivity_over_relaxation_time_by_axis_1e18_per_ohm_m_s": {"a": {"300 K": [0.062, 0.62, 6.1, 54], "600 K": [0.059, 0.59, 5.8, 52], "900 K": [0.055, 0.55, 5.5, 48]}, "c": {"300 K": [0.00019, 0.0019, 0.018, 0.15], "600 K": [0.00017, 0.0017, 0.016, 0.15], "900 K": [0.00017, 0.0017, 0.017, 0.17]}}, "fermi_level_above_the_conduction_band_bottom_eV": {"300 K": [-0.12, -0.06, 0.01, 0.18], "600 K": [-0.28, -0.16, -0.04, 0.18], "900 K": [-0.46, -0.28, -0.1, 0.16]}, "conductivity_mass_in_electron_masses": {"300 K": [0.68, 0.68, 0.69, 0.78], "600 K": [0.72, 0.72, 0.72, 0.81], "900 K": [0.77, 0.77, 0.77, 0.87]}, "seebeck_mass_in_electron_masses": {"300 K": [2.1, 2.1, 2.0, 1.3], "600 K": [1.7, 1.7, 1.7, 1.3], "900 K": [1.5, 1.5, 1.5, 1.2]}, "highest_power_factor_over_relaxation_time_1e10_W_per_m_K2_s": {"300 K": 17, "600 K": 32, "900 K": 43}, "doping_at_that_power_factor_per_cm3": {"300 K": 2e+20, "600 K": 3e+20, "900 K": 4e+20}, "seebeck_coefficient_at_that_power_factor_microvolt_per_K": {"300 K": -164, "600 K": -171, "900 K": -178}, "gap_of_these_bands_eV": 3.03}, "structure": {"cell": {"a": 6.579, "c": 20.338}, "sites": [["Ca", "3a", 0, 0, 0], ["Mg", "3a", 0, 0, 0.3408], ["P", "3a", 0, 0, 0.615], ["P", "3a", 0, 0, 0.7251], ["Se", "9b", 0.0044, 0.6327, 0.9175], ["Se", "9b", 0.0228, 0.3397, 0.4236]], "relaxed_in": "r²SCAN+rVV10", "starting_structure": "a calculated one from the Materials Project"}, "ground_state": {"method": "r²SCAN+rVV10", "program": "dft", "energy_above_hull_meV_per_atom": 28, "magnetic_order": "none"}, "notes_on_the_results": {"notes": ["The bands are r²SCAN's, corrected by a fit to HSE06's own levels at 34 k-points. Near the edges the fit misses a point that is left out of it by about 2 meV, on average.", "The bands have a gap of 3.03 eV, against a gap of 2.46 eV in r²SCAN with spin–orbit coupling.", "Within 0.3 eV of their bottom, the conduction bands have minima at a point near k = (0.33, 0.33, 0.38) (2 valleys, in one spin–orbit branch) and at a point near k = (0.33, 0.32, 0.43) (2 valleys, in one spin–orbit branch, 0.02 eV higher). Here k is in the reciprocal axes of the conventional cell. Valleys with a barrier of under 15 meV between them count as one. Where the coupling parts the spins, a valley that is named for a point may lie beside it.", "The values without an axis are for grains of all orientations side by side. It can conduct under 5% as well along c as it does at best, so the coefficient there is of little use."]}, "run_times": {"this_property": ["r²SCAN single point, 2 runs (10 atoms): 9 s (50 k-points) and 20 s (196 k-points) on 4 vCPUs (AMD EPYC).", "r²SCAN single point with band energies, 3 runs (10 atoms, 50 k-points): from 18 s (bands at 38 k-points) to 19 s (bands at 39 k-points) on 4 vCPUs (AMD EPYC), summing to 56 s.", "r²SCAN+SOC single point with band energies, 6 runs (10 atoms, 50 k-points): from 6 s (bands at 4 k-points) to 35 s (bands at 107 k-points) on 16 vCPUs (AMD EPYC), summing to 1.9 min.", "Gaussian-process model of a hybrid's correction to the bands, 3 runs: 2 to 3 s each on 4 vCPUs (AMD EPYC), summing to 7 s.", "HSE06+SOC single point with band energies, 2 runs (10 atoms, 16 k-points, light settings): 3.7 min (bands at 18 k-points) and 4.7 min (bands at 12 k-points) on 16 vCPUs.", "BoltzTraP2, band interpolation and Boltzmann transport (10 atoms, 18 bands, 267 irreducible k-points): 9 s on 4 vCPUs (AMD EPYC).", "BoltzTraP2, band interpolation and search for valleys (10 atoms, 18 bands, 267 irreducible k-points): 4 s on 4 vCPUs (AMD EPYC).", "Together these used 2.9 vCPU-hours."]}}